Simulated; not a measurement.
{"material": "amorphous Al₃₉Zn₃₄Sn₂₇ oxide", "family": "amorphous oxide semiconductors", "design": {"base": "Sn", "second": "Al", "second_percent": 39, "third": "Zn", "third_percent": 34, "fourth": null, "fourth_percent": 0}, "nominal_atomic_percent": {"Al": 15.82, "O": 59.43, "Sn": 10.95, "Zn": 13.79}, "method": "One cell of this glass, which learned potentials quenched from the melt and DFT then relaxed. One cell's values scatter about the glass's. Springs kept the hot anions from pairing. So fast a quench leaves more disorder than a real glass has, and the composition may really crystallise or unmix. VASP then calculated the cells in r²SCAN+rVV10 at one k-point, without spin. A cell counts as relaxed if no force is over 0.15 eV/Å. A learned potential proposes how the ions follow a strain or a field, and directions in which it slides are pinned. That can leave one cell's modulus a fifth too high. The moduli are Voigt's averages, an upper bound. Neighbours are counted within 1.32 times the cation's usual distance to its three nearest anions, and their means are over the cations. The mean bond length averages each kind of bond's median. The formation energy is from the elements' crystals and molecules, whose runs had their own cutoff and k-meshes, with no correction. The electrons' responses are plain r²SCAN's. The spectrum is of independent electrons on a finer mesh, with the empty bands raised by HSE06's shift. Tauc's line is fitted where α is 30,000 to 200,000 per cm, and no gap is given where it ends well below the cells' lowest transitions. The index is at 633 nm, from ε∞ in a finite field, with that spectrum's dispersion.", "check_against_measurements": {"summary": "Against measurements on dense films and bulk glasses of oxides and oxynitrides, this method's mean error, and its root-mean-square error in a change, were: density 1% low and 5% (45 cases); Young's modulus 18% low and 21% (29 cases); index 1% high and 3% (34 cases); dielectric constant κ 3% low and 37% (76 cases); Tauc gap 13% low and 23% (31 cases, and 1 with no value). Over amorphous materials of all sorts, they were 1% high and 2% for 50 bond lengths, and 1% high and 13% for 53 coordination numbers. No formation energy or thermal conductivity was compared.", "properties": {"density": {"bar": "met", "least_change_taken_as_resolved": "12%"}, "Young's modulus": {"bar": "missed, with an error in a change of 21% (23% among films), against a bar of 11% and 64% for predicting no change", "least_change_taken_as_resolved": "26%"}, "refractive index": {"bar": "missed, with an error in a change of 4.1% among films, against a bar of 3.5% and 19% for predicting no change", "least_change_taken_as_resolved": "7%"}, "dielectric constant κ": {"bar": "missed, with an error in a change of 37% (45% among films), against a bar of 15% and 90% for predicting no change", "least_change_taken_as_resolved": "57%"}, "mean bond length": {"bar": "missed, with an error in a change of 2.7% among films, against a bar of 2% and 22% for predicting no change", "least_change_taken_as_resolved": "4%"}, "mean coordination number": {"bar": "missed, with an error in a change of 13% (15% among films), against a bar of 10% and 69% for predicting no change", "least_change_taken_as_resolved": "17%"}}}, "atoms_in_the_cell": {"Al": 16, "O": 60, "Sn": 11, "Zn": 14}, "density_g_per_cm3": 5.126, "youngs_modulus_gpa": 127.041, "mean_coordination": 4.878, "mean_bond_length_angstrom": 1.954, "formation_energy_ev_per_atom": -2.271, "bulk_modulus_gpa": 117.7, "shear_modulus_gpa": 48.118, "failures": [], "structure_from_the_learned_potential": {"cubic_cell_side_angstrom": 10.549, "positions_angstrom": {"Al": [[5.065, 3.636, 0.825], [7.335, 5.466, 9.094], [10.369, 0.118, 1.486], [0.87, 3.15, 0.812], [1.378, 4.965, 3.452], [6.828, 1.69, 4.481], [4.359, 1.483, 6.469], [7.001, 8.755, 8.998], [2.345, 7.848, 4.066], [6.342, 4.108, 6.162], [9.356, 9.993, 4.404], [5.009, 0.942, 1.898], [8.859, 7.395, 7.291], [9.843, 8.377, 10.035], [4.534, 4.391, 8.458], [1.891, 8.817, 0.406]], "O": [[1.771, 4.269, 1.903], [8.223, 2.507, 3.727], [7.644, 1.831, 9.007], [6.226, 4.719, 7.957], [10.439, 9.079, 5.51], [4.685, 8.644, 6.718], [6.718, 5.958, 0.116], [3.241, 7.659, 0.887], [4.533, 3.22, 6.795], [9.746, 3.754, 1.309], [6.856, 3.37, 0.959], [8.821, 4.501, 9.355], [7.89, 5.097, 5.799], [4.694, 3.157, 9.709], [0.147, 2.255, 9.86], [7.183, 2.436, 6.268], [4.47, 5.181, 1.631], [1.308, 6.71, 3.071], [7.852, 8.034, 6.05], [10.528, 0.814, 4.265], [9.126, 9.659, 2.644], [6.452, 0.624, 2.931], [9.895, 8.499, 8.224], [5.416, 0.698, 5.332], [4.491, 0.66, 8.0], [2.848, 4.532, 4.425], [5.31, 8.502, 9.401], [1.821, 9.902, 7.396], [4.141, 5.735, 9.641], [10.207, 6.376, 6.862], [2.64, 10.04, 9.926], [9.352, 7.149, 0.767], [5.802, 3.441, 4.397], [10.248, 0.911, 7.267], [3.915, 10.216, 2.279], [6.249, 8.28, 1.55], [2.635, 1.694, 5.894], [0.902, 1.56, 1.86], [0.957, 7.506, 10.165], [1.091, 9.29, 1.979], [7.118, 9.994, 7.712], [4.344, 2.506, 1.911], [2.122, 7.096, 5.627], [8.818, 1.028, 1.102], [1.138, 4.646, 10.03], [2.33, 9.628, 4.446], [7.967, 0.16, 5.27], [0.066, 9.935, 10.429], [5.885, 0.468, 0.404], [8.117, 9.168, 10.263], [7.65, 7.119, 8.513], [6.246, 8.415, 4.209], [3.06, 5.053, 7.552], [5.376, 5.764, 5.564], [2.678, 7.61, 8.103], [0.579, 3.637, 6.786], [6.604, 5.637, 3.056], [0.103, 4.144, 4.193], [3.885, 7.097, 3.578], [8.805, 6.941, 3.422]], "Sn": [[3.702, 9.384, 8.384], [2.468, 3.722, 6.215], [8.281, 1.104, 7.242], [7.291, 6.683, 4.673], [0.975, 7.968, 7.002], [4.697, 5.136, 3.697], [1.174, 0.237, 5.733], [7.4, 10.116, 1.409], [5.057, 7.053, 0.286], [8.548, 2.713, 0.023], [6.297, 9.475, 5.867]], "Zn": [[2.219, 6.107, 9.249], [5.65, 1.491, 9.354], [4.829, 8.701, 2.949], [0.141, 3.778, 8.585], [7.362, 3.85, 2.804], [7.671, 6.808, 1.724], [10.269, 7.759, 2.503], [3.896, 6.806, 6.489], [0.732, 0.481, 8.987], [2.555, 5.91, 1.313], [10.062, 2.517, 3.348], [9.79, 4.76, 5.762], [10.068, 5.49, 0.245], [2.208, 0.24, 2.793]]}}, "structure_relaxed_by_dft": {"cubic_cell_side_angstrom": 10.538, "positions_angstrom": {"Al": [[5.048, 3.636, 0.816], [7.33, 5.458, 9.084], [10.358, 0.114, 1.497], [0.878, 3.145, 0.81], [1.371, 4.957, 3.446], [6.825, 1.695, 4.478], [4.352, 1.493, 6.455], [6.994, 8.752, 8.987], [2.344, 7.834, 4.061], [6.326, 4.1, 6.164], [9.345, 9.987, 4.404], [5.006, 0.95, 1.904], [8.848, 7.384, 7.28], [9.834, 8.369, 10.023], [4.523, 4.385, 8.44], [1.881, 8.82, 0.41]], "O": [[1.769, 4.267, 1.899], [8.218, 2.51, 3.719], [7.639, 1.824, 8.999], [6.22, 4.707, 7.952], [10.426, 9.068, 5.505], [4.689, 8.638, 6.711], [6.718, 5.953, 0.116], [3.243, 7.675, 0.885], [4.529, 3.225, 6.788], [9.736, 3.745, 1.318], [6.842, 3.364, 0.945], [8.818, 4.495, 9.349], [7.87, 5.095, 5.801], [4.659, 3.153, 9.697], [0.15, 2.241, 9.856], [7.186, 2.44, 6.265], [4.466, 5.186, 1.615], [1.31, 6.699, 3.06], [7.85, 8.031, 6.038], [10.519, 0.817, 4.263], [9.113, 9.653, 2.647], [6.449, 0.627, 2.933], [9.883, 8.483, 8.216], [5.415, 0.706, 5.327], [4.481, 0.664, 7.984], [2.842, 4.525, 4.412], [5.305, 8.506, 9.396], [1.825, 9.887, 7.388], [4.151, 5.749, 9.603], [10.195, 6.358, 6.858], [2.627, 10.046, 9.908], [9.346, 7.145, 0.765], [5.79, 3.432, 4.397], [10.249, 0.909, 7.265], [3.91, 10.211, 2.275], [6.251, 8.27, 1.543], [2.63, 1.697, 5.878], [0.907, 1.557, 1.857], [0.962, 7.498, 10.147], [1.09, 9.279, 1.996], [7.116, 9.988, 7.706], [4.336, 2.514, 1.918], [2.116, 7.078, 5.619], [8.81, 1.024, 1.098], [1.135, 4.631, 10.025], [2.328, 9.612, 4.448], [7.96, 0.17, 5.263], [0.079, 9.912, 10.436], [5.878, 0.473, 0.409], [8.112, 9.16, 10.253], [7.633, 7.115, 8.5], [6.233, 8.403, 4.203], [3.029, 5.03, 7.558], [5.365, 5.752, 5.558], [2.686, 7.598, 8.089], [0.566, 3.616, 6.778], [6.592, 5.634, 3.051], [0.113, 4.127, 4.206], [3.88, 7.08, 3.567], [8.802, 6.919, 3.425]], "Sn": [[3.701, 9.376, 8.373], [2.449, 3.722, 6.199], [8.284, 1.104, 7.237], [7.28, 6.676, 4.666], [0.976, 7.952, 6.997], [4.69, 5.119, 3.686], [1.171, 0.239, 5.735], [7.392, 10.105, 1.411], [5.053, 7.048, 0.286], [8.539, 2.706, 0.022], [6.293, 9.471, 5.854]], "Zn": [[2.216, 6.088, 9.239], [5.643, 1.492, 9.338], [4.816, 8.686, 2.932], [0.141, 3.76, 8.574], [7.354, 3.85, 2.786], [7.666, 6.794, 1.72], [10.258, 7.756, 2.508], [3.904, 6.804, 6.482], [0.768, 0.474, 8.995], [2.546, 5.929, 1.319], [10.055, 2.518, 3.326], [9.761, 4.738, 5.759], [10.061, 5.483, 0.253], [2.209, 0.255, 2.803]]}}, "run_times": ["melt and quench on the learned potential PET-MAD-S 1.6 (with VASP's single points, to correct its pressure), 6 runs (101 atoms): 1,670 to 3,248 s each on 16 vCPUs (AMD EPYC, Intel Xeon).", "r²SCAN+rVV10 relaxation in VASP, 6 runs (101 atoms): 660 to 1,928 s each on 16 vCPUs (AMD EPYC, Intel Xeon).", "r²SCAN response to a field in VASP, 4 runs (101 atoms): 1,326 to 1,998 s each on 16 vCPUs (AMD EPYC, Intel Xeon).", "r²SCAN+rVV10 force constants in VASP, 4 runs (101 atoms): 907 to 1,889 s each on 16 vCPUs (AMD EPYC, Intel Xeon).", "r²SCAN+rVV10 elastic constants in VASP, 6 runs (101 atoms): 1,889 to 2,779 s each on 16 vCPUs (AMD EPYC).", "HSE06 levels in VASP, 4 runs (101 atoms): 178 to 289 s each on 16 vCPUs (AMD EPYC, Intel Xeon).", "r²SCAN optical spectrum in VASP, 4 runs (101 atoms): 1,000 to 1,345 s each on 16 vCPUs (AMD EPYC)."]}